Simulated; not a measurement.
{"formula": "Cu2CdGeTe4", "space_group": "I-42m", "property": "point defect", "of": {"defect": "Cu on Cd's site"}, "method": {"name": "DD-RSH-CAM supercell at one k-point, with the atoms held where r²SCAN+rVV10 left them after a search in PBEsol, and corrected for its size", "program": "VASP 6.6.1, with our DFT code for the band gap and the permittivities, and pydefect 0.10.1 for the correction", "known_error": "This sort of defect wasn't checked systematically, but donors' levels deeper than 0.1 eV were 0.4 eV from measured ones on average, and anion vacancies' 0.2 eV."}, "notes": ["Those differ slightly, which adds to the error of any difference between the runs, and can by itself fail a check.", "Charges from +1 to −3 were calculated, in a supercell of 48 atoms whose images lie 11.4 Å apart. There, at one mean-value k-point, away from Γ, VASP relaxed twelve defect structures with PBEsol, and then, with r²SCAN+rVV10, the best at each charge that the defect held. A relaxation stops, often at its first step in the second functional, once it is predicted to gain under 4 meV more in the first or 8 meV in the second, and that gain is counted. One that runs out of steps may have up to 50 meV left. The size correction (after Kumagai and Oba) uses a static permittivity of 13.0 to 13.9 by axis, from our DFT code's perturbation theory with r²SCAN. That functional gives this crystal a direct gap of only 0.22 eV, so the permittivity is a rough one, from a coarse k-mesh that avoids the points of high symmetry.", "Where Cu has a partly filled d or f shell, its levels are less sure, since its structures and spins are r²SCAN's, and a hybrid too can misplace such a shell.", "Only the nearest neighbours are listed, so longer bonds may be left out.", "A shallow level's depth isn't the hybrid's own, since the model takes its mass and permittivity from the study in r²SCAN.", "The remaining notes are on the crystal's structure and ground state.", "r²SCAN+rVV10 puts Cu's and Ag's filled d levels too high, so such a compound's gap is typically 0.6 to 1.1 eV too narrow, and can close.", "With spin–orbit coupling a gap in r²SCAN+rVV10 is usually too narrow, so it needn't be nearer the real one than the gap without."], "caution": "Some of these results are doubtful; see the notes after them.", "values": {"host_band_gap_eV": 0.81, "stable_charges": [0, -1], "transition_levels": [{"charges": "0/-1", "above_valence_band_eV": 0.04, "below_conduction_band_eV": 0.77, "kind": "shallow acceptor"}]}, "structure": {"cell": {"a": 6.151, "c": 11.914}, "sites": [["Cu", "4d", 0, 0.5, 0.25], ["Cd", "2a", 0, 0, 0], ["Ge", "2b", 0, 0, 0.5], ["Te", "8i", 0.2359, 0.2359, 0.3623]], "relaxed_in": "r²SCAN+rVV10", "starting_structure": "a calculated one from the Materials Project"}, "ground_state": {"method": "r²SCAN+rVV10", "program": "our DFT code", "energy_above_hull_meV_per_atom": 13, "magnetic_order": "none"}, "notes_on_the_results": {"notes": ["VASP then ran DD-RSH-CAM on two of the defect's structures and on the perfect cell, with the atoms held. Those are the states that were stable in r²SCAN or might become so, and the hybrid hasn't tested any other charge. The valence-band top is the perfect cell's highest level, moved by r²SCAN's step from its k-point to the true top, and the gap of 0.8 eV is DD-RSH-CAM's by our DFT code. Spin–orbit coupling is left out, and may narrow that gap by up to a few tenths of an eV. DD-RSH-CAM's share of exact exchange falls from 100% at short range to 7% at long range, which is the inverse of the crystal's electronic permittivity, and is half way between at 0.4 Å. In our tests DD-RSH-CAM gives Cu₂O its measured gap, but makes those of CuCl, CuBr and CuI 0.5 to 0.8 eV too wide.", "As the Fermi level rises through the gap, the defect's charge goes from 0 to −1. (0/−1) is shallow: no deeper state of its hole was found, and a hydrogen-like model with a calculated band mass of 0.49 free-electron masses binds it by roughly 0.037 eV. No positive state was found to be stable in the gap.", "Counting from the valence-band top, the study from r²SCAN+rVV10's energies, in HSE06's gap of 0.7 eV, has (0/−1) shallow, about 0.037 eV from the valence-band top by a hydrogen-like model.", "At a charge of −1, it has 4 Te at 2.59 Å, where Cd had 4 Te at 2.82 Å.", "In DD-RSH-CAM some of the charge is in a band at a charge of 0, so that state is left out.", "These further numbers aren't settled. A state at a charge of 0 isn't counted, since some of the charge is in a band. If it is counted, then by DD-RSH-CAM's own states, at 0 and −1, (0/−1) lies 0.16 eV above the valence-band top. The energy of so spread a hole depends on the cell. At its one k-point, the perfect crystal's highest filled level lies 0.14 eV below the valence-band top, and the hole gains up to 0.12 eV by exchange with itself."]}, "run_times": {"this_property": ["Our DFT code, r²SCAN DFPT permittivity and Born charges with their ground state (8 atoms, 200 k-points, 10×10×10 k-mesh for the density and further k-points of its own for the field's response): 52 s on 16 vCPUs (AMD EPYC).", "Our DFT code, RPA@r²SCAN dielectric matrix at one q-point with its ground state (8 atoms, 4 k-points, 940 empty bands, 150 eV screening cutoff): 16 s on 16 vCPUs (AMD EPYC).", "Our DFT code, DD-RSH-CAM single point, 2 runs (8 atoms, 75 k-points): 53 s each on 16 vCPUs (AMD EPYC).", "Our DFT code, DD-RSH-CAM's screened stand-in single point with band energies, 2 runs (8 atoms, 75 k-points): 64 s (bands at 1 k-point) and 87 s (bands at 3 k-points) on 16 vCPUs (AMD EPYC).", "Our DFT code, r²SCAN single point, 2 runs (8 atoms): 18 s (75 k-points) and 19 s (200 k-points) on 4 vCPUs (Intel Xeon).", "Our DFT code, r²SCAN single point with band energies, 5 runs (8 atoms): from 10 s (5×5×5 k-mesh, bands at 7 k-points) to 24 s (75 k-points, bands at 4 k-points) on 4 vCPUs, summing to 88 s.", "Our DFT code, HSE06 single point with band energies, 2 runs (8 atoms, 75 k-points): 49 s (bands at 3 k-points) and 61 s (bands at 1 k-point) on 16 vCPUs.", "Our DFT code, HSE06 single point (8 atoms, 75 k-points): 29 s on 16 vCPUs (AMD EPYC).", "Our DFT code, r²SCAN DFPT permittivity and Born charges with their ground state (8 atoms, 32 k-points): 5.6 min on 4 vCPUs (AMD EPYC 9R45).", "Our DFT code, r²SCAN DFPT Γ-point phonons with their ground state (8 atoms, 32 k-points): 66 min on 4 vCPUs (AMD EPYC 7R43).", "pydefect, finite-size charge corrections, 12 runs: 2 to 3 s each on 4 vCPUs, summing to 28 s.", "Its runs, timed or not, include those on the perfect crystal, and the semilocal search for the defect's structures."]}}